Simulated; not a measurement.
{"series": "ZrO2, in a cell of 32 formula units, as a film at +3% strain", "what_changes": "the film's plane", "about": "These values are gathered from the members' own records, and the series may have further members that aren't given here. A pair of members is compared in the methods that have both. The methods disagree on it if two put it in opposite orders, each by more than any stated margin, and it's otherwise too close to tell if one is within that margin. Signs are counted likewise. A percentage is null where the mean size is within the margin. Agreement between methods doesn't show that they're right.", "quantities": [{"quantity": "the monoclinic (P2₁/c) phase's energy over that of the polar phase in the film's named orientation, in meV per formula unit", "methods_and_checks": ["DFT, from structures that the learned potential PET-MAD proposed. Each semilocal functional has its own relaxations, and any other method is a single point on those of r²SCAN+rVV10. A film is a bulk cell, strained from its own composition's stress-free polar phase. This phase takes its lowest orientation on that plane in r²SCAN+rVV10, while the polar one that it's set against isn't turned. The other methods mostly keep that orientation, which needn't be their lowest. The nearest checks against measurements follow, for r²SCAN+rVV10. The tetragonal phase's energy over the monoclinic's at 0 K, against the heats of that change in hot HfO2 and ZrO2: 28% too high on 2 values (mark 30%); the change is 98% off. This missed our marks. Whether the dopants with which one lab found a high remanent polarisation (Y, La, Sr, Ba, Nd, Sm and Er) favour polar over monoclinic HfO2, at 6.25%, more than those with a low one (Al, Ga, In, Mg, Co and Ni): 42 of 42 pairs go the right way. This met our marks. The order within either group wasn't tested. Which way HfO2's phases move with more Y, Sr, Ba, Mg or Ce, against experiment: 5 of 6 go the right way. This met our marks. The wrong one is Mg's."], "members": [{"member": "(001)", "r²SCAN+rVV10": -97.6, "r²SCAN": -111.3, "PBEsol": -115.5, "LDA": -107.1, "HSE06": -129.1, "RPA@r²SCAN": -114.3}, {"member": "(111)", "r²SCAN+rVV10": -46.4, "r²SCAN": -49.0, "PBEsol": -54.2, "LDA": -50.2, "HSE06": -51.0}, {"member": "(011)", "r²SCAN+rVV10": -19.5, "r²SCAN": -14.6, "PBEsol": -26.7, "LDA": -29.6, "HSE06": -12.6}, {"member": "(101)", "r²SCAN+rVV10": -53.5, "r²SCAN": -56.1, "PBEsol": -59.5, "LDA": -55.7, "HSE06": -62.2}], "agreement": {"margin": 2.0, "all methods": {"on_each_member's_sign": {"agree": 4, "disagree": 0}, "on_each_pair's_order": {"agree": 6, "disagree": 0}}, "r²SCAN against r²SCAN+rVV10": {"on_each_member's_sign": {"agree": 4, "disagree": 0}, "on_each_pair's_order": {"agree": 6, "disagree": 0}, "mean_difference": -3.5, "mean_absolute_difference_as_percent_of_the_mean_size": 11.0, "mean_absolute_difference_in_changes_between_members_as_percent_of_their_mean_size": 23.1}, "PBEsol against r²SCAN+rVV10": {"on_each_member's_sign": {"agree": 4, "disagree": 0}, "on_each_pair's_order": {"agree": 6, "disagree": 0}, "mean_difference": -9.73, "mean_absolute_difference_as_percent_of_the_mean_size": 17.9, "mean_absolute_difference_in_changes_between_members_as_percent_of_their_mean_size": 15.0}, "LDA against r²SCAN+rVV10": {"on_each_member's_sign": {"agree": 4, "disagree": 0}, "on_each_pair's_order": {"agree": 6, "disagree": 0}, "mean_difference": -6.4, "mean_absolute_difference_as_percent_of_the_mean_size": 11.8, "mean_absolute_difference_in_changes_between_members_as_percent_of_their_mean_size": 12.2}, "HSE06 against r²SCAN+rVV10": {"on_each_member's_sign": {"agree": 4, "disagree": 0}, "on_each_pair's_order": {"agree": 6, "disagree": 0}, "mean_difference": -9.48, "mean_absolute_difference_as_percent_of_the_mean_size": 23.8, "mean_absolute_difference_in_changes_between_members_as_percent_of_their_mean_size": 49.4}}}, {"quantity": "the tetragonal (P4₂/nmc) phase's energy over that of the polar phase in the film's named orientation, in meV per formula unit", "methods_and_checks": ["DFT, from structures that the learned potential PET-MAD proposed. Each semilocal functional has its own relaxations, and any other method is a single point on those of r²SCAN+rVV10. A film is a bulk cell, strained from its own composition's stress-free polar phase. This phase takes its lowest orientation on that plane in r²SCAN+rVV10, while the polar one that it's set against isn't turned. The other methods mostly keep that orientation, which needn't be their lowest. The nearest checks against measurements follow, for r²SCAN+rVV10. The tetragonal phase's energy over the monoclinic's at 0 K, against the heats of that change in hot HfO2 and ZrO2: 28% too high on 2 values (mark 30%); the change is 98% off. This missed our marks. Whether the dopants with which one lab found a high remanent polarisation (Y, La, Sr, Ba, Nd, Sm and Er) favour polar over monoclinic HfO2, at 6.25%, more than those with a low one (Al, Ga, In, Mg, Co and Ni): 42 of 42 pairs go the right way. This met our marks. The order within either group wasn't tested. Which way HfO2's phases move with more Y, Sr, Ba, Mg or Ce, against experiment: 5 of 6 go the right way. This met our marks. The wrong one is Mg's."], "members": [{"member": "(001)", "note": "No value, as the tetragonal phase distorted past our own limits for counting it as that phase."}, {"member": "(111)", "note": "No value, as the tetragonal phase distorted past our own limits for counting it as that phase."}, {"member": "(011)", "note": "Its own record lists a doubt. The cell that is listed as tetragonal is so only on average. It has distorted with the cell's own period, and only 0% of the Hf and Zr that could have eight bonds keep them. An undistorted tetragonal phase would lie higher. In r²SCAN, the tetragonal phase relaxed to a structure nearer to the polar phase.", "r²SCAN+rVV10": 30.3, "PBEsol": 30.2, "LDA": 32.9, "HSE06": 30.9}, {"member": "(101)", "note": "Its own record lists a doubt. The cell that is listed as tetragonal is so only on average. It has distorted with the cell's own period, and only 50% of the Hf and Zr that could have eight bonds keep them. An undistorted tetragonal phase would lie higher.", "r²SCAN+rVV10": 1.4, "r²SCAN": 0.2, "PBEsol": -2.7, "LDA": -6.9, "HSE06": -0.2}], "agreement": {"margin": 2.0, "all methods": {"on_each_member's_sign": {"agree": 1, "disagree": 0, "too_close_to_tell": 1}, "on_each_pair's_order": {"agree": 1, "disagree": 0}}, "PBEsol against r²SCAN+rVV10": {"on_each_member's_sign": {"agree": 1, "disagree": 0, "too_close_to_tell": 1}, "on_each_pair's_order": {"agree": 1, "disagree": 0}, "mean_difference": -2.1, "mean_absolute_difference_as_percent_of_the_mean_size": 13.2, "mean_absolute_difference_in_changes_between_members_as_percent_of_their_mean_size": 13.8}, "LDA against r²SCAN+rVV10": {"on_each_member's_sign": {"agree": 1, "disagree": 0, "too_close_to_tell": 1}, "on_each_pair's_order": {"agree": 1, "disagree": 0}, "mean_difference": -2.85, "mean_absolute_difference_as_percent_of_the_mean_size": 34.4, "mean_absolute_difference_in_changes_between_members_as_percent_of_their_mean_size": 37.7}, "HSE06 against r²SCAN+rVV10": {"on_each_member's_sign": {"agree": 1, "disagree": 0, "too_close_to_tell": 1}, "on_each_pair's_order": {"agree": 1, "disagree": 0}, "mean_difference": -0.5, "mean_absolute_difference_as_percent_of_the_mean_size": 6.9, "mean_absolute_difference_in_changes_between_members_as_percent_of_their_mean_size": 7.6}}}, {"quantity": "the best-oriented polar phase's energy over that of the polar phase in the film's named orientation, in meV per formula unit", "methods_and_checks": ["DFT, from structures that the learned potential PET-MAD proposed. Each semilocal functional has its own relaxations, and any other method is a single point on those of r²SCAN+rVV10. A film is a bulk cell, strained from its own composition's stress-free polar phase. This phase takes its lowest orientation on that plane in r²SCAN+rVV10, while the polar one that it's set against isn't turned. The other methods mostly keep that orientation, which needn't be their lowest. The nearest checks against measurements follow, for r²SCAN+rVV10. The tetragonal phase's energy over the monoclinic's at 0 K, against the heats of that change in hot HfO2 and ZrO2: 28% too high on 2 values (mark 30%); the change is 98% off. This missed our marks. Whether the dopants with which one lab found a high remanent polarisation (Y, La, Sr, Ba, Nd, Sm and Er) favour polar over monoclinic HfO2, at 6.25%, more than those with a low one (Al, Ga, In, Mg, Co and Ni): 42 of 42 pairs go the right way. This met our marks. The order within either group wasn't tested. Which way HfO2's phases move with more Y, Sr, Ba, Mg or Ce, against experiment: 5 of 6 go the right way. This met our marks. The wrong one is Mg's."], "members": [{"member": "(001)", "r²SCAN+rVV10": -19.7, "r²SCAN": -19.7, "PBEsol": -18.0, "LDA": -17.7, "HSE06": -21.3, "RPA@r²SCAN": -25.2}, {"member": "(111)", "r²SCAN+rVV10": 0.0, "r²SCAN": 0.0, "PBEsol": 0.0, "LDA": 0.0, "HSE06": 0.0}, {"member": "(011)", "r²SCAN+rVV10": 0.0, "r²SCAN": 0.0, "PBEsol": 0.0, "LDA": 0.0, "HSE06": 0.0}, {"member": "(101)", "r²SCAN+rVV10": 0.0, "r²SCAN": 0.0, "PBEsol": 0.0, "LDA": 0.0, "HSE06": -0.1}], "agreement": {"margin": 2.0, "all methods": {"on_each_member's_sign": {"agree": 1, "disagree": 0, "too_close_to_tell": 3}, "on_each_pair's_order": {"agree": 3, "disagree": 0, "too_close_to_tell": 3}}, "r²SCAN against r²SCAN+rVV10": {"on_each_member's_sign": {"agree": 1, "disagree": 0, "too_close_to_tell": 3}, "on_each_pair's_order": {"agree": 3, "disagree": 0, "too_close_to_tell": 3}, "mean_difference": 0.0, "mean_absolute_difference_as_percent_of_the_mean_size": 0.0, "mean_absolute_difference_in_changes_between_members_as_percent_of_their_mean_size": 0.0}, "PBEsol against r²SCAN+rVV10": {"on_each_member's_sign": {"agree": 1, "disagree": 0, "too_close_to_tell": 3}, "on_each_pair's_order": {"agree": 3, "disagree": 0, "too_close_to_tell": 3}, "mean_difference": 0.425, "mean_absolute_difference_as_percent_of_the_mean_size": 8.6, "mean_absolute_difference_in_changes_between_members_as_percent_of_their_mean_size": 8.6}, "LDA against r²SCAN+rVV10": {"on_each_member's_sign": {"agree": 1, "disagree": 0, "too_close_to_tell": 3}, "on_each_pair's_order": {"agree": 3, "disagree": 0, "too_close_to_tell": 3}, "mean_difference": 0.5, "mean_absolute_difference_as_percent_of_the_mean_size": 10.2, "mean_absolute_difference_in_changes_between_members_as_percent_of_their_mean_size": 10.2}, "HSE06 against r²SCAN+rVV10": {"on_each_member's_sign": {"agree": 1, "disagree": 0, "too_close_to_tell": 3}, "on_each_pair's_order": {"agree": 3, "disagree": 0, "too_close_to_tell": 3}, "mean_difference": -0.425, "mean_absolute_difference_as_percent_of_the_mean_size": 8.6, "mean_absolute_difference_in_changes_between_members_as_percent_of_their_mean_size": 8.3}}}, {"quantity": "the polar phase's gap, in eV", "methods_and_checks": ["DFT, from structures that the learned potential PET-MAD proposed. Each semilocal functional has its own relaxations, and any other method is a single point on those of r²SCAN+rVV10. A film is a bulk cell, strained from its own composition's stress-free polar phase. The gap counts a defect's level. The nearest checks against measurements follow. The HSE06 gap, against a film of Hf0.5Zr0.5O2: 6% too high on 1 value (mark 10%). This met our marks."], "members": [{"member": "(001)", "r²SCAN+rVV10": 4.44, "r²SCAN": 4.5, "PBEsol": 3.91, "LDA": 3.87, "HSE06": 5.56, "G₀W₀@r²SCAN": 5.76}, {"member": "(111)", "r²SCAN+rVV10": 4.38, "r²SCAN": 4.41, "PBEsol": 3.87, "LDA": 3.85, "HSE06": 5.5}, {"member": "(011)", "r²SCAN+rVV10": 4.37, "r²SCAN": 4.43, "PBEsol": 3.84, "LDA": 3.8, "HSE06": 5.49}, {"member": "(101)", "r²SCAN+rVV10": 4.28, "r²SCAN": 4.34, "PBEsol": 3.75, "LDA": 3.74, "HSE06": 5.41}], "agreement": {"margin": 0.03, "all methods": {"on_each_member's_sign": {"agree": 4, "disagree": 0}, "on_each_pair's_order": {"agree": 4, "disagree": 0, "too_close_to_tell": 2}}, "r²SCAN against r²SCAN+rVV10": {"on_each_member's_sign": {"agree": 4, "disagree": 0}, "on_each_pair's_order": {"agree": 5, "disagree": 0, "too_close_to_tell": 1}, "mean_difference": 0.0525, "mean_absolute_difference_as_percent_of_the_mean_size": 1.2, "mean_absolute_difference_in_changes_between_members_as_percent_of_their_mean_size": 18.4}, "PBEsol against r²SCAN+rVV10": {"on_each_member's_sign": {"agree": 4, "disagree": 0}, "on_each_pair's_order": {"agree": 5, "disagree": 0, "too_close_to_tell": 1}, "mean_difference": -0.525, "mean_absolute_difference_as_percent_of_the_mean_size": 12.0, "mean_absolute_difference_in_changes_between_members_as_percent_of_their_mean_size": 12.2}, "LDA against r²SCAN+rVV10": {"on_each_member's_sign": {"agree": 4, "disagree": 0}, "on_each_pair's_order": {"agree": 4, "disagree": 0, "too_close_to_tell": 2}, "mean_difference": -0.553, "mean_absolute_difference_as_percent_of_the_mean_size": 12.7, "mean_absolute_difference_in_changes_between_members_as_percent_of_their_mean_size": 30.6}, "HSE06 against r²SCAN+rVV10": {"on_each_member's_sign": {"agree": 4, "disagree": 0}, "on_each_pair's_order": {"agree": 5, "disagree": 0, "too_close_to_tell": 1}, "mean_difference": 1.12, "mean_absolute_difference_as_percent_of_the_mean_size": 25.7, "mean_absolute_difference_in_changes_between_members_as_percent_of_their_mean_size": 6.1}}}, {"quantity": "the barrier to uniform reversal by the tetragonal structure, in meV per formula unit", "methods_and_checks": ["DFT, from structures that the learned potential PET-MAD proposed. Each semilocal functional has its own relaxations, and any other method is a single point on those of r²SCAN+rVV10. A film is a bulk cell, strained from its own composition's stress-free polar phase. A barrier is its top over the starting state, so it leaves out the larger climb from any lower structure on the way. Barriers have no measured values. The nearest checks against measurements follow, for r²SCAN+rVV10. The steepest slope of a uniform reversal's energy against its polarisation, on the route where it's least, against the coercive fields along c of (111) HfO2 films with Ce, Y or Zr: 7.7 times as large on 5 values (mark 50%). This missed our marks. Films switch by nuclei and moving walls."], "members": [{"member": "(001)", "note": "No value, for a reason that its own record gives."}, {"member": "(111)", "r²SCAN+rVV10": 16.2, "r²SCAN": 13.4, "PBEsol": 16.0, "LDA": 16.9, "HSE06": 12.8}, {"member": "(011)", "r²SCAN+rVV10": 36.8, "r²SCAN": 32.6, "PBEsol": 38.7, "LDA": 45.7, "HSE06": 33.2}, {"member": "(101)", "note": "Its own record lists a doubt. In r²SCAN the band by the tetragonal structure falls into another phase, and has its top between two forms of that, so its top (3.0 meV per formula unit) isn't counted as this route's barrier.", "r²SCAN+rVV10": 8.4, "PBEsol": 7.7, "LDA": 12.3, "HSE06": 2.0}], "agreement": {"margin": 2.0, "all methods": {"on_each_member's_sign": {"agree": 2, "disagree": 0, "too_close_to_tell": 1}, "on_each_pair's_order": {"agree": 3, "disagree": 0}}, "PBEsol against r²SCAN+rVV10": {"on_each_member's_sign": {"agree": 3, "disagree": 0}, "on_each_pair's_order": {"agree": 3, "disagree": 0}, "mean_difference": 0.333, "mean_absolute_difference_as_percent_of_the_mean_size": 4.6, "mean_absolute_difference_in_changes_between_members_as_percent_of_their_mean_size": 9.2}, "LDA against r²SCAN+rVV10": {"on_each_member's_sign": {"agree": 3, "disagree": 0}, "on_each_pair's_order": {"agree": 3, "disagree": 0}, "mean_difference": 4.5, "mean_absolute_difference_as_percent_of_the_mean_size": 22.0, "mean_absolute_difference_in_changes_between_members_as_percent_of_their_mean_size": 28.9}, "HSE06 against r²SCAN+rVV10": {"on_each_member's_sign": {"agree": 2, "disagree": 0, "too_close_to_tell": 1}, "on_each_pair's_order": {"agree": 3, "disagree": 0}, "mean_difference": -4.47, "mean_absolute_difference_as_percent_of_the_mean_size": 21.8, "mean_absolute_difference_in_changes_between_members_as_percent_of_their_mean_size": 10.6}, "r²SCAN against r²SCAN+rVV10": {"on_each_member's_sign": {"agree": 2, "disagree": 0}, "on_each_pair's_order": {"agree": 1, "disagree": 0}, "mean_difference": -3.5, "mean_absolute_difference_as_percent_of_the_mean_size": 13.2, "mean_absolute_difference_in_changes_between_members_as_percent_of_their_mean_size": 6.8}}}, {"quantity": "the barrier to uniform reversal across the cation planes, in meV per formula unit", "methods_and_checks": ["DFT, from structures that the learned potential PET-MAD proposed. Each semilocal functional has its own relaxations, and any other method is a single point on those of r²SCAN+rVV10. A film is a bulk cell, strained from its own composition's stress-free polar phase. A barrier is its top over the starting state, so it leaves out the larger climb from any lower structure on the way. Barriers have no measured values. The nearest checks against measurements follow, for r²SCAN+rVV10. The steepest slope of a uniform reversal's energy against its polarisation, on the route where it's least, against the coercive fields along c of (111) HfO2 films with Ce, Y or Zr: 7.7 times as large on 5 values (mark 50%). This missed our marks. Films switch by nuclei and moving walls."], "members": [{"member": "(001)", "r²SCAN+rVV10": 143.6, "r²SCAN": 168.4, "PBEsol": 145.4, "LDA": 124.8, "HSE06": 193.3, "RPA@r²SCAN": 149.8}, {"member": "(111)", "r²SCAN+rVV10": 162.8, "r²SCAN": 177.0, "PBEsol": 164.8, "LDA": 165.6, "HSE06": 196.5}, {"member": "(011)", "r²SCAN+rVV10": 131.5, "r²SCAN": 147.8, "PBEsol": 132.9, "LDA": 128.3, "HSE06": 169.1}, {"member": "(101)", "r²SCAN+rVV10": 177.5, "r²SCAN": 191.0, "PBEsol": 179.2, "LDA": 178.8, "HSE06": 212.7}], "agreement": {"margin": 2.0, "all methods": {"on_each_member's_sign": {"agree": 4, "disagree": 0}, "on_each_pair's_order": {"agree": 5, "disagree": 1}}, "r²SCAN against r²SCAN+rVV10": {"on_each_member's_sign": {"agree": 4, "disagree": 0}, "on_each_pair's_order": {"agree": 6, "disagree": 0}, "mean_difference": 17.2, "mean_absolute_difference_as_percent_of_the_mean_size": 11.2, "mean_absolute_difference_in_changes_between_members_as_percent_of_their_mean_size": 22.9}, "PBEsol against r²SCAN+rVV10": {"on_each_member's_sign": {"agree": 4, "disagree": 0}, "on_each_pair's_order": {"agree": 6, "disagree": 0}, "mean_difference": 1.73, "mean_absolute_difference_as_percent_of_the_mean_size": 1.1, "mean_absolute_difference_in_changes_between_members_as_percent_of_their_mean_size": 1.2}, "LDA against r²SCAN+rVV10": {"on_each_member's_sign": {"agree": 4, "disagree": 0}, "on_each_pair's_order": {"agree": 5, "disagree": 1}, "mean_difference": -4.47, "mean_absolute_difference_as_percent_of_the_mean_size": 4.2, "mean_absolute_difference_in_changes_between_members_as_percent_of_their_mean_size": 44.1}, "HSE06 against r²SCAN+rVV10": {"on_each_member's_sign": {"agree": 4, "disagree": 0}, "on_each_pair's_order": {"agree": 6, "disagree": 0}, "mean_difference": 39.0, "mean_absolute_difference_as_percent_of_the_mean_size": 25.4, "mean_absolute_difference_in_changes_between_members_as_percent_of_their_mean_size": 32.1}}}, {"quantity": "the barrier on the lowest free path found, in meV per formula unit", "methods_and_checks": ["DFT, from structures that the learned potential PET-MAD proposed. Each semilocal functional has its own relaxations, and any other method is a single point on those of r²SCAN+rVV10. A film is a bulk cell, strained from its own composition's stress-free polar phase. A barrier is its top over the starting state, so it leaves out the larger climb from any lower structure on the way. On a free path the rows of atoms needn't reverse in step, so its barrier depends on the cell's size. The main method is r²SCAN+rVV10. The other methods have only the saddle that is highest in the main one. Barriers have no measured values. The nearest checks against measurements follow, for r²SCAN+rVV10. The steepest slope of a uniform reversal's energy against its polarisation, on the route where it's least, against the coercive fields along c of (111) HfO2 films with Ce, Y or Zr: 7.7 times as large on 5 values (mark 50%). This missed our marks. Films switch by nuclei and moving walls."], "members": [{"member": "(001)", "note": "Its rows are in step at its top. Its own record lists a doubt. In PET-MAD the free path passes through a structure 99 meV per formula unit below both polar states. The barrier that is given counts from the start, and the climb out of that structure is larger. The structure found as the free path's top lies no higher than an end of its path in HSE06 (-4.7 meV per formula unit), so it's no top there, and isn't given as a barrier.", "r²SCAN+rVV10": 10.0, "r²SCAN": 3.2, "PBEsol": 8.7, "LDA": 20.8}, {"member": "(111)", "r²SCAN+rVV10": 11.1, "r²SCAN": 11.7, "PBEsol": 10.6, "LDA": 9.4, "HSE06": 11.0}, {"member": "(011)", "note": "Its own record lists a doubt. In PET-MAD the free path passes through a structure 25 meV per formula unit below both polar states. The barrier that is given counts from the start, and the climb out of that structure is larger.", "r²SCAN+rVV10": 19.9, "r²SCAN": 23.0, "PBEsol": 18.1, "LDA": 17.0, "HSE06": 26.2}, {"member": "(101)", "note": "Its own record lists a doubt. In r²SCAN and PBEsol no saddle was found near the free path's top, so it has no value there. The structure found as the free path's top lies no higher than an end of its path in HSE06 (-2.1 meV per formula unit), so it's no top there, and isn't given as a barrier.", "r²SCAN+rVV10": 7.2, "LDA": 10.0}], "agreement": {"margin": 2.0, "all methods": {"on_each_member's_sign": {"agree": 4, "disagree": 0}, "on_each_pair's_order": {"agree": 3, "disagree": 2, "too_close_to_tell": 1}}, "LDA against r²SCAN+rVV10": {"on_each_member's_sign": {"agree": 4, "disagree": 0}, "on_each_pair's_order": {"agree": 3, "disagree": 1, "too_close_to_tell": 2}, "mean_difference": 2.25, "mean_absolute_difference_as_percent_of_the_mean_size": 37.8, "mean_absolute_difference_in_changes_between_members_as_percent_of_their_mean_size": 116.3}, "r²SCAN against r²SCAN+rVV10": {"on_each_member's_sign": {"agree": 3, "disagree": 0}, "on_each_pair's_order": {"agree": 2, "disagree": 0, "too_close_to_tell": 1}, "mean_difference": -1.03, "mean_absolute_difference_as_percent_of_the_mean_size": 25.6, "mean_absolute_difference_in_changes_between_members_as_percent_of_their_mean_size": 100.0}, "PBEsol against r²SCAN+rVV10": {"on_each_member's_sign": {"agree": 3, "disagree": 0}, "on_each_pair's_order": {"agree": 2, "disagree": 0, "too_close_to_tell": 1}, "mean_difference": -1.2, "mean_absolute_difference_as_percent_of_the_mean_size": 8.8, "mean_absolute_difference_in_changes_between_members_as_percent_of_their_mean_size": 13.1}, "HSE06 against r²SCAN+rVV10": {"on_each_member's_sign": {"agree": 2, "disagree": 0}, "on_each_pair's_order": {"agree": 1, "disagree": 0}, "mean_difference": 3.1, "mean_absolute_difference_as_percent_of_the_mean_size": 20.6, "mean_absolute_difference_in_changes_between_members_as_percent_of_their_mean_size": 72.7}}}, {"quantity": "the polarisation that reverses by the tetragonal structure, in μC/cm²", "methods_and_checks": ["DFT, from structures that the learned potential PET-MAD proposed. Each semilocal functional has its own relaxations, and any other method is a single point on those of r²SCAN+rVV10. A film is a bulk cell, strained from its own composition's stress-free polar phase. The nearest checks against measurements follow, for r²SCAN+rVV10. The polarisation by the tetragonal route, against spontaneous ones inferred from Y-doped HfO2 films: 12% off on 3 values (mark 20%). This met our marks. That polarisation, against √3 times the remanent one of (111) HfO2 films with Ce, Y or Zr: 2.1 times as large on 5 values (mark 20%); the changes are 46% off; 2 of 2 go the right way. This missed our marks. A remanent value counts only the part of a film that is polar and switches."], "members": [{"member": "(001)", "r²SCAN+rVV10": 40.2, "r²SCAN": 36.8, "PBEsol": 41.4, "LDA": 46.2}, {"member": "(111)", "r²SCAN+rVV10": 42.5, "r²SCAN": 38.9, "PBEsol": 43.6, "LDA": 47.1}, {"member": "(011)", "r²SCAN+rVV10": 43.4, "r²SCAN": 40.0, "PBEsol": 44.7, "LDA": 49.0}, {"member": "(101)", "r²SCAN+rVV10": 41.8, "r²SCAN": 37.0, "PBEsol": 42.7, "LDA": 46.7}], "agreement": {"margin": 0.3, "all methods": {"on_each_member's_sign": {"agree": 4, "disagree": 0}, "on_each_pair's_order": {"agree": 5, "disagree": 0, "too_close_to_tell": 1}}, "r²SCAN against r²SCAN+rVV10": {"on_each_member's_sign": {"agree": 4, "disagree": 0}, "on_each_pair's_order": {"agree": 5, "disagree": 0, "too_close_to_tell": 1}, "mean_difference": -3.8, "mean_absolute_difference_as_percent_of_the_mean_size": 9.1, "mean_absolute_difference_in_changes_between_members_as_percent_of_their_mean_size": 42.7}, "PBEsol against r²SCAN+rVV10": {"on_each_member's_sign": {"agree": 4, "disagree": 0}, "on_each_pair's_order": {"agree": 6, "disagree": 0}, "mean_difference": 1.13, "mean_absolute_difference_as_percent_of_the_mean_size": 2.7, "mean_absolute_difference_in_changes_between_members_as_percent_of_their_mean_size": 12.6}, "LDA against r²SCAN+rVV10": {"on_each_member's_sign": {"agree": 4, "disagree": 0}, "on_each_pair's_order": {"agree": 6, "disagree": 0}, "mean_difference": 5.28, "mean_absolute_difference_as_percent_of_the_mean_size": 12.6, "mean_absolute_difference_in_changes_between_members_as_percent_of_their_mean_size": 47.6}}}, {"quantity": "the polarisation that reverses across the cation planes, in μC/cm²", "methods_and_checks": ["DFT, from structures that the learned potential PET-MAD proposed. Each semilocal functional has its own relaxations, and any other method is a single point on those of r²SCAN+rVV10. A film is a bulk cell, strained from its own composition's stress-free polar phase. The nearest checks against measurements follow, for r²SCAN+rVV10. The polarisation by the tetragonal route, against spontaneous ones inferred from Y-doped HfO2 films: 12% off on 3 values (mark 20%). This met our marks. That polarisation, against √3 times the remanent one of (111) HfO2 films with Ce, Y or Zr: 2.1 times as large on 5 values (mark 20%); the changes are 46% off; 2 of 2 go the right way. This missed our marks. A remanent value counts only the part of a film that is polar and switches."], "members": [{"member": "(001)", "r²SCAN+rVV10": 73.0, "r²SCAN": 75.9, "PBEsol": 72.3, "LDA": 69.3}, {"member": "(111)", "r²SCAN+rVV10": 74.7, "r²SCAN": 77.7, "PBEsol": 74.3, "LDA": 72.7}, {"member": "(011)", "r²SCAN+rVV10": 73.1, "r²SCAN": 75.8, "PBEsol": 72.3, "LDA": 70.0}, {"member": "(101)", "r²SCAN+rVV10": 74.5, "r²SCAN": 78.6, "PBEsol": 74.2, "LDA": 72.2}], "agreement": {"margin": 0.3, "all methods": {"on_each_member's_sign": {"agree": 4, "disagree": 0}, "on_each_pair's_order": {"agree": 4, "disagree": 1, "too_close_to_tell": 1}}, "r²SCAN against r²SCAN+rVV10": {"on_each_member's_sign": {"agree": 4, "disagree": 0}, "on_each_pair's_order": {"agree": 4, "disagree": 0, "too_close_to_tell": 2}, "mean_difference": 3.18, "mean_absolute_difference_as_percent_of_the_mean_size": 4.3, "mean_absolute_difference_in_changes_between_members_as_percent_of_their_mean_size": 66.2}, "PBEsol against r²SCAN+rVV10": {"on_each_member's_sign": {"agree": 4, "disagree": 0}, "on_each_pair's_order": {"agree": 4, "disagree": 0, "too_close_to_tell": 2}, "mean_difference": -0.55, "mean_absolute_difference_as_percent_of_the_mean_size": 0.7, "mean_absolute_difference_in_changes_between_members_as_percent_of_their_mean_size": 27.7}, "LDA against r²SCAN+rVV10": {"on_each_member's_sign": {"agree": 4, "disagree": 0}, "on_each_pair's_order": {"agree": 4, "disagree": 0, "too_close_to_tell": 2}, "mean_difference": -2.77, "mean_absolute_difference_as_percent_of_the_mean_size": 3.8, "mean_absolute_difference_in_changes_between_members_as_percent_of_their_mean_size": 90.8}}}]}